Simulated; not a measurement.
{"formula": "Ra6TeS5", "space_group": "C2/m", "property": "electric field gradients and quadrupole couplings", "method": {"name": "r²SCAN+rVV10", "program": "dft", "known_error": "In our tests on 74 crystals, 83 quadrupole couplings of various elements lay typically 10% from the measured ones, and within 25% four times in five, though small ones can be far off."}, "notes": ["The gradients are for atoms at rest. Vzz is the tensor's principal value of largest size. A coupling is the size of eQVzz/h, for the isotope's tabulated quadrupole moment Q (Stone, IAEA, INDC(NDS)-0833, 2021). A site's number counts its element's sites in the structure's order.", "Spin–orbit coupling is left out, which can move the gradients at and beside Te. In our tests it moved some heavy elements' by next to nothing, and Bi's in Bi₂Se₃ by over half.", "We haven't compared a gradient at Ra1 and Ra2 with measurement, so the known error doesn't cover it.", "The remaining notes are on the crystal's structure and ground state.", "Nearly all the compounds of Ra from which the hull is built are copies of like elements' compounds, so a missing competing phase is likelier than usual.", "The gap in r²SCAN+rVV10 is typically 20 to 30% too narrow, by our tests.", "With spin–orbit coupling a gap in r²SCAN+rVV10 is usually too narrow, so it needn't be nearer the real one than the gap without."], "caution": "Some of these results are doubtful; see the notes after them.", "structure": {"cell": {"a": 8.203, "b": 14.204, "c": 8.193, "beta": 109.55}, "sites": [["Ra", "4i", 0.2613, 0, 0.74], ["Ra", "8j", 0.2396, 0.3255, 0.7443], ["Te", "2a", 0, 0, 0], ["S", "2d", 0, 0.5, 0.5], ["S", "4g", 0, 0.3329, 0], ["S", "4h", 0, 0.1638, 0.5]], "relaxed_in": "r²SCAN+rVV10", "starting_structure": "a guess, made by putting other elements into another crystal's structure, with its cell estimated from like compounds, by learned potentials and a fit to DFT's volumes"}, "values": {"sites": {"Ra1": {"Vzz_1e21_V_per_m2": -6.27, "asymmetry": 0.45}, "Ra2": {"Vzz_1e21_V_per_m2": -6.23, "asymmetry": 0.21}, "Te": {"Vzz_1e21_V_per_m2": -0.5, "asymmetry": 0.07}, "S1": {"Vzz_1e21_V_per_m2": -1.38, "asymmetry": 0.85, "Vzz_axis": "towards a neighbouring Ra", "isotope": "33S", "quadrupole_coupling_size_MHz": 2.32, "highest_NQR_line_MHz": 1.29}, "S2": {"Vzz_1e21_V_per_m2": 0.49, "asymmetry": 0.05, "Vzz_axis": "at 53° to its shortest bond (to Ra)", "isotope": "33S", "quadrupole_coupling_size_MHz": 0.821, "highest_NQR_line_MHz": 0.411}, "S3": {"Vzz_1e21_V_per_m2": 0.9, "asymmetry": 0.03, "Vzz_axis": "at 79° to its shortest bond (to Ra)", "isotope": "33S", "quadrupole_coupling_size_MHz": 1.51, "highest_NQR_line_MHz": 0.757}}}, "ground_state": {"method": "r²SCAN+rVV10", "program": "dft", "energy_above_hull_meV_per_atom": 25, "magnetic_order": "none"}, "notes_on_the_results": {"notes": ["By Löwdin's projections, S1's p orbital along the axis of Vzz holds 1.62 electrons, and the two across it 1.61 each on average; S2's p orbital along the axis of Vzz holds 1.61 electrons, and the two across it 1.62 each on average; S3's p orbital along the axis of Vzz holds 1.61 electrons, and the two across it 1.62 each on average. These counts move charge from anions to cations, so they compare only between sites with like neighbours, and to about 0.03 electron. In our tests an imbalance of under 0.2 electron followed the gradient poorly.", "Where the asymmetry is near 1, Vzz's sign and axis say little."]}, "run_times": {"this_property": ["r²SCAN+rVV10 single point with electric field gradients (12 atoms, 100 k-points): 30 s on 16 vCPUs (Intel Xeon).", "r²SCAN+rVV10 single point (12 atoms, 100 k-points): 29 s on 16 vCPUs (Intel Xeon).", "Together these used 16 vCPU-minutes."]}}